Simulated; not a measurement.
{"formula": "Fe5Co6Rh", "space_group": "Cmmm", "property": "Bader charges", "method": {"name": "r²SCAN, with Bader's analysis of the density", "program": "our DFT code", "known_error": "In our tests on over 100 crystals, our DFT code's and VASP's mean charges of an element differed by 0.01 e in the median, and by about 0.3 e at most, in perchlorates, where our DFT code's match a calculation with all the electrons."}, "notes": ["Sites are numbered by element in the order of the structure's list, and are given only where an element's atoms differ by 0.05 e or more.", "A Bader charge is not an oxidation state: in a salt it's usually smaller, and in an alloy it also counts how the atoms share the space.", "Our own script averages the atoms' charges, and gives any maximum of the density on a bond between two like atoms of a non-metal or metalloid to those atoms.", "Electrons between the atoms, as in an electride, count as an atom's unless the density has a maximum there.", "The remaining notes are on the crystal's structure and ground state.", "r²SCAN puts the magnetic metals Cr, Fe and Co too low in energy beside many of their compounds, so one that has been made can seem unstable, most of all where that element is among its competing phases.", "r²SCAN can give a metal moments that are too large, or that the real one lacks, and can choose the wrong order."], "caution": "The crystal's structure or ground state is in some doubt; see the notes after the results.", "values": {"mean_charges_e": {"Fe": 0.3, "Co": -0.14, "Rh": -0.65}, "charges_of_unlike_sites_e": {"Fe1": 0.3, "Fe2": 0.26, "Fe3": 0.33, "Co1": -0.09, "Co2": -0.16}, "mean_basin_volumes_Å3": {"Fe": 10.9, "Co": 11.6, "Rh": 15.6}}, "structure": {"cell": {"a": 4.023, "b": 12.105, "c": 5.745}, "sites": [["Fe", "2a", 0, 0, 0], ["Fe", "4i", 0, 0.3336, 0], ["Fe", "4j", 0, 0.3351, 0.5], ["Co", "4l", 0, 0.5, 0.2392], ["Co", "8n", 0, 0.1697, 0.2466], ["Rh", "2d", 0, 0, 0.5]], "relaxed_in": "r²SCAN", "starting_structure": "a calculated one from the Alexandria database"}, "ground_state": {"method": "r²SCAN", "program": "our DFT code", "energy_above_hull_meV_per_atom": 23, "magnetic_order": "ferromagnetic"}, "notes_on_the_results": {"notes": ["The remaining notes are on the crystal's structure and ground state.", "The ground state leaves out spin–orbit coupling, which is strong on Rh, and can change or remove the moments, and with them the order and any gap."]}, "run_times": {"this_property": ["Our DFT code, r²SCAN single point with Bader charges (12 atoms, 576 k-points, spin-polarised): 53 s on 16 vCPUs (AMD EPYC)."]}}